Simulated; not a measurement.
{"step": "cyclo[C(CH2CH3)(SiCl2)CHCHCHCH]* → (EtCp)* + SiCl2*", "abbreviations": {"EtCp": "ethylcyclopentadienyl, C7H9"}, "face": "CsCl-type RuSi(110)", "about": "Part of a network of reactions for the thermal atomic layer deposition of RuSi on itself. The slab was cut from the crystal at rev-vdW-DF2's lattice (a = 2.931 Å), and is 6.3 Å thick, with its lowest 50% of atoms held and Ru and Si outermost. In rev-vdW-DF2 it had the lowest surface energy of 8 endings of 5 low-index faces that aren't polar, each in its smallest cell, at chemical potentials midway between those of the film's equilibria with its two neighbouring solids. In rev-vdW-DF2's tests of this slab with Cl, CO and an adatom, a finer k-mesh than the energies' moved an energy of adsorption by up to 0.03 eV (1.5%), a wider cell (where the site was the same) by 0.02 eV (1.1%), and more held layers by 0.04 eV (2.2%), where the percentages are of those energies' mean size. The film is taken to be this form of the crystal, though it may grow in another, or be amorphous.", "method": "Plane-wave PAW DFT in our DFT code. rev-vdW-DF2 made the structures and vibrations, from starts that learned potentials proposed, and r²SCAN+rVV10, optB88-vdW and RPBE are single points on those structures. optB88-vdW is close kin to rev-vdW-DF2, so their agreement shows little, and RPBE has no dispersion, so it binds large fragments too weakly. A star marks what is adsorbed. Each fragment is alone in its cell on a clean face, where a film that grows is crowded and rough. Energies are electronic, with no zero-point energy unless they say so. The slab is Ru56Si56, with its lowest 56 atoms held, in a cell of 1.70 nm² by 25 Å, with a dipole correction. Its k-mesh is 2×2 shifted for structures and 3×3 for energies, which are extrapolated from a Gaussian smearing of 0.2 eV. Each energy had a search for lower electronic states. rev-vdW-DF2's also tested for a magnet, and the other methods have spin only where it found one. Wavenumbers are with the slab held still, so by the reduced mass the stretch of a bond to one of its atoms is too low, by up to about half where that atom is much the lighter. Reactants and products are each at their lowest found, and apart, from runs that aren't among those timed here. Atoms count as bonded within 1.22 times the sum of their covalent radii plus 0.1 Å, and hollows of different stacking aren't told apart.", "search": "The learned potential PET-MAD began 18 scans and 40 guesses with the bonds half made, and refined the lowest, which it also tried at 24 other places. Another learned potential climbed from 32 copies of the lowest tops. DFT tried 4 of the lowest paths, and a lower one may exist. Moves between sites and conformers are taken to be faster than the step. One calculator jumped between all these structures, which is the likely cause of any warning on its trajectory's energy.", "known_errors": ["Against 15 barriers of small molecules on Ru, Rh, Ir and NiAl, derived from measurements (three are those of functionals that match molecular beams, one of them RPBE), the mean absolute error was 0.41 eV (46% of the mean size) in rev-vdW-DF2, 0.50 (55%) in r²SCAN+rVV10, 0.35 (39%) in optB88-vdW and 0.16 (18%) in RPBE. On average rev-vdW-DF2 put the 7 from the gas 0.56 eV (77%) too low, the 5 splittings on the surface 0.29 eV (31%) too low and the 3 recombinations 0.28 eV (22%) too high. In rev-vdW-DF2, 29 differences between them of over 0.2 eV (0.87 on average) were 58% off, and 86% had the right sign. So rev-vdW-DF2 missed our pass mark (0.2 eV and 25%, with differences under 50% off and 85% right in sign). RPBE met it. Trends between faces are barely tested. No measured case had a halogen, a precursor or a large ligand, or was on Mo or a silicide.", "A random 162 steps were searched again on PET-MAD alone, about three times as hard and from another seed. In rev-vdW-DF2 its top was over 0.1 eV lower (about 14% of a typical barrier) in 24, and that much higher in 11. Only 10 of the lower ones were converged saddles that lead to the products, and those were at most 0.5 eV lower.", "As a test of the program alone, VASP made r²SCAN+rVV10 single points on the same structures for 1099 steps of smaller fragments without spin. Its barriers differed from our DFT code's by a mean 0.004 eV (0.6% of their mean size), and by at most 0.03."], "outcome": "The top is a saddle that was converged on DFT's forces, with a negative curvature along its mode. DFT relaxations from its two sides gave the structures before and after it. Those could stop at 0.05 eV/Å, so either may be a shelf and no true minimum.", "top_above_the_reactants_eV": {"rev-vdW-DF2": 1.11, "r²SCAN+rVV10": 1.23, "optB88-vdW": 1.03, "RPBE": 0.86, "range": "0.37 eV, 35% of their mean size (0.20 eV without RPBE)"}, "reaction_energy_eV": {"rev-vdW-DF2": 0.01, "r²SCAN+rVV10": 0.05, "optB88-vdW": 0.02, "RPBE": -0.13, "range": "0.18 eV, of values near zero (0.04 eV without RPBE)", "signs": "differ, but only by RPBE's"}, "rates": {"about": "By transition-state theory, at kT/h over the highest in free energy of the top and the two sides, with no tunnelling, diffusion or count of equivalent paths. Where two fragments meet, a constant is per site, and is to be multiplied by both coverages. The adsorbate's atoms vibrate harmonically on a rigid slab, with imaginary modes and those under 50 cm⁻¹ raised to that, which understates the entropy of what is loosely bound.", "°C": [200, 300, 400], "forward": {"rev-vdW-DF2_zero_point_change_to_the_top_eV": -0.05, "rev-vdW-DF2_prefactor_over_the_top_at_300_°C_per_s": "7.4e+13", "log10_rate_constant_per_s": {"rev-vdW-DF2": [2.5, 4.5, 6.0], "r²SCAN+rVV10": [1.2, 3.5, 5.1], "optB88-vdW": [3.4, 5.3, 6.6], "RPBE": [5.2, 6.7, 7.9], "range": [4.0, 3.2, 2.8], "range_without_RPBE": [2.2, 1.8, 1.5]}}, "backward": {"rev-vdW-DF2_zero_point_change_to_the_top_eV": 0.0, "rev-vdW-DF2_prefactor_over_the_top_at_300_°C_per_s": "1.1e+13", "log10_rate_constant_per_s": {"rev-vdW-DF2": [1.3, 3.4, 4.8], "r²SCAN+rVV10": [0.3, 2.6, 4.2], "optB88-vdW": [2.2, 4.1, 5.5], "RPBE": [2.5, 4.3, 5.7], "range": [2.2, 1.7, 1.5], "range_without_RPBE": [1.9, 1.5, 1.3]}}}, "in_rev-vdW-DF2": {"apart": {"cyclo[C(CH2CH3)(SiCl2)CHCHCHCH]*": "Si to 1 Ru and 1 Si; Cl to 1 Ru; C to 1 Ru (×4)", "(EtCp)*": "C to 1 Si; C to 1 Ru (×4)", "SiCl2*": "Si to 2 Ru and 2 Si"}, "along_the_path": {"before": {"eV_against_the_top_on_the_structures_mesh": -1.1, "parting_C8–Si9_Å": 1.97, "bonded": "Si to 1 Ru and 1 Si; Cl to 1 Ru; C to 1 Ru (×4)"}, "top": {"eV_against_the_top_on_the_structures_mesh": 0.0, "parting_C8–Si9_Å": 2.92, "bonded": "Si to 1 Ru; Cl to 1 Ru; C to 1 Ru (×3)"}, "after": {"eV_against_the_top_on_the_structures_mesh": -0.33, "parting_C8–Si9_Å": 4.02, "bonded": "Si to 1 Ru and 1 Si; Cl to 1 Ru; C to 1 Ru (×3)"}}, "at_the_top": {"bonds_to_the_slab_Å": {"Si9–Ru(s)": [2.27], "Cl11–Ru(s)": [2.64], "C12–Ru(s)": [2.44], "C14–Ru(s)": [2.31], "C16–Ru(s)": [2.34]}, "own_bonds_Å": {"C1–C5": 1.54, "C5–C8": 1.52, "Si9–Cl10": 2.09, "Si9–Cl11": 2.17, "C8–C12": 1.47, "C12–C14": 1.43, "C14–C16": 1.48, "C8–C18": 1.4, "C16–C18": 1.44}, "bader_charge_e": -0.12, "bader_charges_e": {"C1": 0.03, "C5": 0.06, "C8": -0.09, "Si9": 1.53, "Cl10": -0.72, "Cl11": -0.68, "C12": -0.11, "C14": -0.15, "C16": -0.14, "C18": -0.05}, "work_function_eV": {"clean": 5.13, "with_it": 4.61}, "d_band_centre_of_the_bonded_atoms_when_clean_eV": -1.32, "largest_move_of_a_slab_atom_Å": 0.17, "wavenumbers_cm-1": "127i 35 48 60 95 101 119 128 132 140 146 173 204 239 253 285 348 383 406 510 581 594 626 675 770 788 807 845 858 893 943 956 1002 1027 1041 1047 1161 1207 1254 1277 1305 1314 1340 1356 1423 1434 1442 1452 2938 2944 2984 3016 3020 3031 3063 3096 3115", "structure_Å": "C1 0.00 0.00 5.47; H2 -0.62 0.16 6.37; H3 -0.10 -1.05 5.17; H4 1.05 0.18 5.74; C5 -0.45 0.95 4.35; H6 -1.51 0.76 4.13; H7 -0.36 1.98 4.71; C8 0.41 0.75 3.11; Si9 -1.24 2.95 2.13; Cl10 -2.56 3.42 3.68; Cl11 0.37 4.35 2.53; C12 0.39 -0.55 2.42; H13 -0.34 -1.32 2.65; C14 1.73 -0.84 2.02; H15 2.18 -1.83 2.17; C16 2.54 0.39 2.21; H17 3.60 0.33 2.48; C18 1.68 1.30 2.93; H19 2.02 2.24 3.35; Ru(s) -1.76 2.61 -0.06; Ru(s) 0.66 4.26 -0.10; Ru(s) 0.60 -0.78 0.00; Ru(s) 2.98 0.85 -0.04"}}, "notes": ["Whatever has over nine atoms other than H is in a wider cell than the rest. Each energy is taken against its own cell's clean slab."], "run_times": ["a search for a fragment's poses with the learned potential PET-MAD (131 atoms): 904 s on 16 vCPUs (AMD EPYC).", "a search for a step's saddles with the learned potential PET-MAD (131 atoms): 1,569 s on 16 vCPUs (AMD EPYC).", "rev-vdW-DF2 search for a saddle and its ends in our DFT code, with the learned potential PET-MAD choosing the steps, 2 runs (131 atoms): 1,712 to 3,397 s each on 16 vCPUs (AMD EPYC, Intel Xeon).", "rev-vdW-DF2 relaxation of a slab in our DFT code (112 atoms): 51 s on 16 vCPUs (AMD EPYC).", "rev-vdW-DF2 single point on a slab in our DFT code, with a search for lower electronic states, 3 runs (112 to 131 atoms): 32 to 946 s each on 16 vCPUs (AMD EPYC, Intel Xeon).", "r²SCAN+rVV10 single point on a slab in our DFT code, with a search for lower electronic states, 2 runs (112 to 131 atoms): 232 to 265 s each on 16 vCPUs (AMD EPYC).", "optB88-vdW single point on a slab in our DFT code, with a search for lower electronic states, 2 runs (112 to 131 atoms): 64 to 90 s each on 16 vCPUs (AMD EPYC).", "RPBE single point on a slab in our DFT code, with a search for lower electronic states, 2 runs (112 to 131 atoms): 51 to 93 s each on 16 vCPUs (AMD EPYC, Intel Xeon).", "searches for saddles and their ends with a learned potential, and not DFT (131 atoms): 34 s on one shared H100.", "rev-vdW-DF2 force constants of an adsorbate by finite differences in our DFT code, 4 runs (131 atoms): 618 to 1,576 s each on 16 vCPUs (AMD EPYC, Intel Xeon)."]}